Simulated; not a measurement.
{"formula": "BN", "space_group": "P6_3/mmc", "property": "point defect", "of": {"defect": "P on N's site"}, "method": {"name": "r²SCAN+rVV10 supercell at one k-point, searched from several starting structures in PBEsol, corrected for its size, and set against HSE06's band edges", "program": "VASP 6.6.1, with our DFT code for the band edges and the permittivity, and pydefect 0.10.1 for the correction", "known_error": "This sort of defect wasn't checked systematically, but donors' levels deeper than 0.1 eV were 0.4 eV from measured ones on average, and anion vacancies' 0.6 eV; formation energies were 0.5 eV off for Schottky and Frenkel pairs, nearly all in halides, and a like calculation of neutral oxygen vacancies was 0.8 eV off."}, "notes": ["Charges from +2 to −2 were calculated, in a supercell of 80 atoms whose images lie 9.6 Å apart. There, at one mean-value k-point, away from Γ, VASP relaxed twelve defect structures with PBEsol, and then, with r²SCAN+rVV10, the best at each charge that the defect held. A relaxation stops, often at its first step in the second functional, once it is predicted to gain under 4 meV more in the first or 8 meV in the second, and that gain is counted. One that runs out of steps may have up to 50 meV left. The size correction (after Kumagai and Oba) uses a static permittivity of 2.6 to 6.0 by axis.", "An electron that might trap itself beside it wasn't sought. Only the nearest neighbours are listed, so longer bonds may be left out.", "The remaining notes are on the crystal's structure and ground state.", "The gap in r²SCAN+rVV10 is typically 20 to 30% too narrow, by our tests."], "caution": "Some of these results are doubtful; see the notes after them.", "structure": {"cell": {"a": 2.499, "c": 7.006}, "sites": [["B", "2c", "1/3", "2/3", 0.25], ["N", "2b", 0, 0, 0.25]], "relaxed_in": "r²SCAN+rVV10", "starting_structure": "a calculated one from the Materials Project"}, "values": {"stable_charges": null, "transition_levels": null, "formation_energy_with_fermi_level_at_valence_band_top_eV": null, "formation_energy_with_fermi_level_in_mid_gap_eV": null}, "ground_state": {"method": "r²SCAN+rVV10", "program": "our DFT code", "energy_above_hull_meV_per_atom": 14, "magnetic_order": "none"}, "notes_on_the_results": {"notes": ["The band edges are HSE06's, by our DFT code, 4.8 eV apart. Aligned by the mean electrostatic potential, HSE06's valence-band top lies 0.51 eV below r²SCAN+rVV10's, and its conduction-band bottom 0.26 eV above r²SCAN+rVV10's, whose gap is 3.99 eV with the supercell's settings. Unless it is said below, a deep level stays put while those edges move, so its depth changes by that edge's shift.", "The defect's levels aren't settled, since at a charge of +1 and −2 the whole cell rearranged. Started from the same rearrangement, the perfect supercell falls by 0.61 eV in PBEsol, so at the search's rough settings the crystal itself isn't stable.", "The study goes on without counting those runs of the defect, so none of the numbers below is settled. That leaves no calculated state at a charge of −2, though one there may be stable. It may lie far lower, so any formation energy below may be far too high, and any charge beyond those that were calculated is a guess. Started from the distortion around one of the defect's states, the perfect supercell falls by 0.62 eV in PBEsol, and each state's energy may hold a gain of that kind. As the Fermi level rises through the gap, the defect's charge goes from +1 to 0. (+1/0) lies 0.49 eV above the valence-band top and 4.27 eV below the conduction-band bottom: its hole traps itself on and around one P (one with 3 B neighbours). That comes from the closed shell's own orbital, counted from the band edge, which avoids the self-interaction that spreads such a carrier. This level moves with that edge, so HSE06's shift is no part of its depth. In our tests a carrier that spreads this far over its neighbours came out 0.2 to 0.3 eV too deep in a cell of the usual size.", "At a charge of 0, it has 3 B at 1.82 Å, where N had 3 B at 1.44 Å, and lies 1.1 Å off the site. At a charge of +1 the defect has the trapped hole. 34% of its orbital is on one P, with 24% on one N nearby. The P's 3 bonds to B, of 1.82 Å, lengthen by 0.02 Å.", "Formation energy, not settled: 3.30 eV with the Fermi level in mid-gap (2.80 eV at the valence-band top and 3.30 eV at the conduction-band bottom), under the conditions of growth that favour the defect most, with chemical potentials, counted from the elements at 0 K, of 0.00 eV for P and −1.80 eV for N, in equilibrium with solid BP from the Materials Project.", "At a charge of +1 the defect can capture an electron from the conduction-band bottom, which frees 4.27 eV. Its luminescence isn't settled, since its levels aren't, so these numbers are only for information. The atoms then move, by 2.5 amu^½ Å in mass-weighted distance, and give 0.77 eV to phonons, so the emission peaks at 3.51 eV. Of that relaxation, 0.13 eV is the correction for the cell's size, mostly for the ions' polarisation beyond it. The motion and its forces are only those within the cell. By the forces that set off that motion, the phonons' mean energy is 90 meV, and so the Huang–Rhys factor is 8.5. That makes the band 0.62 eV wide at half its height in the cold, and 0.64 eV at 300 K. The two states' parabolas cross 4.0 eV up, which is the classical barrier to capture without light. Any error in HSE06's gap passes into these energies.", "At a charge of +1 and −2 at least one starting structure didn't settle, or rearranged the whole cell, and is left out.", "These further numbers aren't settled. States at a charge of +1 and −2 aren't counted, since the whole cell rearranged. If they are counted, then by r²SCAN+rVV10's own states, at +2, +1, 0, −1 and −2, without the trapped one, (+1/0) lies 0.76 eV above the valence-band top, and (0/−2) lies 0.25 eV below the conduction-band bottom. A rearranged cell's energy may include the 0.61 eV that the perfect supercell gains too.", "The remaining notes are on the crystal's structure and ground state.", "The crystal lies 14 meV per atom above another structure of this formula, a measured one (COD 9008997) in space group P6_3/mmc too but with its atoms arranged differently."]}, "run_times": {"this_property": ["Our DFT code, r²SCAN single point, 2 runs (4 atoms): 4 s (324 k-points) and 4 s (1,350 k-points) on 4 vCPUs (AMD EPYC).", "Our DFT code, r²SCAN single point with band energies, 4 runs (4 atoms): from 4 s (324 k-points, bands at 154 k-points) to 4 s (576 k-points, bands at 4 k-points) on 4 vCPUs (AMD EPYC), summing to 16 s.", "Our DFT code, HSE06 single point with band energies (4 atoms, 192 k-points, bands at 3 k-points): 6 s on 16 vCPUs (AMD EPYC).", "Our DFT code, r²SCAN DFPT Γ-point phonons, permittivity and Born charges with their ground state (4 atoms, 324 k-points, 324-point k-mesh for the density and further k-points of its own for the field's response): 9 s on 4 vCPUs (AMD EPYC).", "pydefect, finite-size charge corrections, 18 runs: 1 to 3 s each on 4 vCPUs (AMD EPYC), summing to 36 s.", "Its runs, timed or not, include those on the perfect crystal, and any on an element, but not those behind its hull of competing phases."]}}